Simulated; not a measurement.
{"formula": "Ti2Ir3Zn2", "space_group": "C2/m", "property": "Mössbauer parameters", "of": {"nucleus": "193Ir"}, "method": {"name": "r²SCAN", "program": "dft", "known_error": "These runs use's own PAW data, which differ from the ground state's."}, "notes": ["Spin–orbit coupling is left out, which can move the gradients at and beside Ir. In our tests it moved some heavy elements' by next to nothing, and Bi's in Bi₂Se₃ by over half."], "structure": {"cell": {"a": 7.512, "b": 4.371, "c": 7.233, "beta": 118.98}, "sites": [["Ti", "4i", 0.2591, 0, 0.8402], ["Ir", "2a", 0, 0, 0], ["Ir", "4i", 0.4514, 0, 0.2515], ["Zn", "4i", 0.1869, 0, 0.4058]], "relaxed_in": "r²SCAN", "starting_structure": "a calculated one from the Alexandria database"}, "values": {"sites": {"Ir1": {"isomer_shift_mm_per_s": 0.46, "quadrupole_splitting_mm_per_s": -2.08, "Vzz_1e21_V_per_m2": -13.2, "asymmetry": 0.34, "Vzz_axis": "at 16° to its shortest bond (to Zn)"}, "Ir2": {"isomer_shift_mm_per_s": 0.55, "quadrupole_splitting_mm_per_s": 2.31, "Vzz_1e21_V_per_m2": 14.8, "asymmetry": 0.29, "Vzz_axis": "along c"}}, "mean_isomer_shift_mm_per_s": 0.52}, "ground_state": {"method": "r²SCAN", "program": "dft", "energy_above_hull_meV_per_atom": 95, "magnetic_order": "none"}, "notes_on_the_results": {"notes": ["The parameters are for atoms at rest. Velocities are for the γ ray of 73 keV. The splitting has the sign of eQVzz, for the ground level's tabulated quadrupole moment Q of +751 mb (Stone, IAEA, INDC(NDS)-0833, 2021). A site's number counts its element's sites in the structure's order.", "By Löwdin's projections in the DFT code, Ir1's d orbitals hold 8.11 electrons, and dxy + dx²−y² − (dxz + dyz)/2 − dz² is −0.10, with z along the axis of Vzz; Ir2's d orbitals hold 8.20 electrons, and dxy + dx²−y² − (dxz + dyz)/2 − dz² is −0.01, with z along the axis of Vzz. These counts move charge from anions to cations, so they compare only between sites with like neighbours, and to about 0.03 electron. A positive imbalance makes Vzz more positive, but uneven p orbitals, which aren't counted, often outweigh it.", "The isomer shift is against Ir metal, from the density at the nucleus by a straight line that is fitted to the measured shifts of 7 sites. So few sites make the known error itself unsure, and five of them are complex ions, which we calculated in salts of our own choice."]}, "run_times": {"this_property": ["r²SCAN single point with electric field gradients (7 atoms, 3,971 k-points): 32 s on 16 vCPUs (Intel Xeon).", "r²SCAN single point with electric field gradients on a coarser k-mesh as a check (7 atoms, 1,875 k-points): 85 s on 4 vCPUs (Intel Xeon).", "r²SCAN single point (7 atoms, 960 k-points): 30 s on 16 vCPUs (Intel Xeon).", "Together these used 22 vCPU-minutes."]}}